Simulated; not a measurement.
{"formula": "GaAlTe3", "space_group": "Cc", "property": "point defect", "of": {"defect": "Fe on Ga's site"}, "method": {"name": "HSE06 supercell at one k-point, with the atoms held where r²SCAN+rVV10 left them after a search in PBEsol, and corrected for its size", "program": "VASP 6.6.1, with our DFT code for the band gap and the permittivities, and pydefect 0.10.1 for the correction", "known_error": "Twelve levels of V to Ni in five semiconductors, none an oxide or halide, lay 0.2 eV too near the valence band on average and up to 0.75."}, "notes": ["Charges from +1 to −3 were calculated, in a supercell of 50 atoms whose images lie 11.7 Å apart. There, at one mean-value k-point, away from Γ, VASP relaxed 30 defect structures with PBEsol, and then, with r²SCAN+rVV10, the best at each charge that the defect held. A relaxation stops, often at its first step in the second functional, once it is predicted to gain under 4 meV more in the first or 8 meV in the second, and that gain is counted. One that runs out of steps may have up to 50 meV left. The size correction (after Kumagai and Oba) uses a static permittivity of 10.7 to 13.4 by axis.", "Where Fe has a partly filled d or f shell, its levels are less sure, since its structures and spins come from semilocal functionals, and a hybrid too can misplace such a shell.", "Only the nearest neighbours are listed, so longer bonds may be left out.", "The remaining notes are on the crystal's structure and ground state.", "Without spin–orbit coupling, a narrow gap in r²SCAN+rVV10 of a compound of Sb, Te, Hg or Tl can be too wide as well as too narrow.", "With spin–orbit coupling a gap in r²SCAN+rVV10 is usually too narrow, so it needn't be nearer the real one than the gap without."], "values": {"host_band_gap_eV": 1.4, "stable_charges": [0, -1], "transition_levels": [{"charges": "0/-1", "above_valence_band_eV": 0.23, "below_conduction_band_eV": 1.18}]}, "structure": {"cell": {"a": 7.243, "b": 12.686, "c": 7.218, "beta": 108.55}, "sites": [["Ga", "4a", 0, 0.2505, 0], ["Al", "4a", 0.0284, 0.0866, 0.5042], ["Te", "4a", 0.3623, 0.4225, 0.6183], ["Te", "4a", 0.3894, 0.2375, 0.1119], ["Te", "4a", 0.3994, 0.083, 0.6456]], "relaxed_in": "r²SCAN+rVV10", "starting_structure": "a calculated one, made by putting other elements into a structure from the Materials Project or the Crystallography Open Database and relaxing it with the learned potential PET-OMat"}, "ground_state": {"method": "r²SCAN+rVV10", "program": "our DFT code", "energy_above_hull_meV_per_atom": 2, "magnetic_order": "none"}, "notes_on_the_results": {"notes": ["VASP then ran HSE06 on three of the defect's structures and on the perfect cell, with the atoms held. Those are the states that were stable in r²SCAN or might become so, with any other spin that lay lowest in PBEsol but that neither of the two could hold, and the hybrid hasn't tested any other charge. The valence-band top is the perfect cell's highest level, moved by r²SCAN's step from its k-point to the true top, and the gap of 1.4 eV is HSE06's by our DFT code. These values leave out spin–orbit coupling, which narrows the ground state's gap by 0.15 eV.", "As the Fermi level rises through the gap, the defect's charge goes from 0 to −1. (0/−1) lies 0.23 eV above the valence-band top and 1.18 eV below the conduction-band bottom. No positive state was found to be stable in the gap.", "Counting from the valence-band top, the study from r²SCAN+rVV10's energies, in the same gap, has (0/−1) at 0.58 eV.", "At a charge of −1, with four unpaired electrons and 96% of the atoms' spin on one Fe, it has 4 Te at 2.56 to 2.64 Å, where Ga had 4 Te at 2.57 to 2.68 Å. At a charge of 0, with five unpaired electrons and 85% of the atoms' spin on one Fe, it has 4 Te at 2.52 to 2.63 Å, where Ga had 4 Te at 2.57 to 2.68 Å."]}, "run_times": {"this_property": ["Our DFT code, r²SCAN single point, 2 runs (10 atoms): 13 s (36 k-points) and 28 s (5×5×5 k-mesh) on 4 vCPUs.", "Our DFT code, r²SCAN single point with band energies (10 atoms, 36 k-points, bands at 79 k-points): 13 s on 16 vCPUs (AMD EPYC).", "Our DFT code, r²SCAN single point with band energies, 3 runs (10 atoms, 36 k-points): from 18 s (bands at 10 k-points) to 29 s (bands at 45 k-points) on 4 vCPUs (AMD EPYC), summing to 69 s.", "Our DFT code, HSE06 single point with band energies (10 atoms, 60 k-points, bands at 4 k-points): 3.8 min on 16 vCPUs (Intel Xeon).", "Our DFT code, r²SCAN single point with band energies (10 atoms, 4×4×4 k-mesh, bands at 4 k-points): 19 s on 4 vCPUs (Intel Xeon).", "Our DFT code, r²SCAN DFPT Γ-point phonons, permittivity and Born charges with their ground state (10 atoms, 80 k-points, 7×7×7 k-mesh for the density and further k-points of its own for the field's response): 6.0 min on 16 vCPUs (Intel Xeon).", "pydefect, finite-size charge corrections, 31 runs: 2 to 4 s each on 4 vCPUs, summing to 66 s.", "Its runs, timed or not, include those on the perfect crystal, and the semilocal search for the defect's structures."]}}